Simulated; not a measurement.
{"formula": "Ag2ScF6", "space_group": "Pnnm", "property": "magnetocrystalline anisotropy and orbital moments", "method": {"name": "r²SCAN with spin–orbit coupling, by second variation with a local stand-in for r²SCAN's exchange–correlation kernel in the spins' response", "program": "dft", "known_error": "On 20 ferromagnetic metals in our tests, given their measured structures and orders, it had the measured easy direction for 15 and the anisotropy constant within a factor of two for 10, but another order can reverse its sign."}, "notes": ["These values belong to the calculated collinear order, which may well not be the real one, and another order would have others.", "The finest k-mesh has 1,024 points, with 162 empty bands and a smearing of 0.1 eV.", "An element's sites are numbered as they come in the structure.", "The remaining notes are on the crystal's structure and ground state.", "Without a U, r²SCAN can turn an insulating oxide or halide with moments into a metal.", "r²SCAN can give a metal moments that are too large, or that the real one lacks, and can choose the wrong order."], "caution": "Some of these results are doubtful; see the notes after them.", "structure": {"cell": {"a": 5.149, "b": 5.91, "c": 9.569}, "sites": [["Ag", "4e", 0, 0, 0.1896], ["Sc", "2c", 0, 0.5, 0], ["F", "4g", 0.1676, 0.1843, 0], ["F", "8h", 0.2309, 0.6268, 0.1505]], "relaxed_in": "r²SCAN", "starting_structure": "a calculated one from the Alexandria database"}, "values": {"anisotropy_constant_MJ_per_m3": null}, "ground_state": {"method": "r²SCAN", "program": "dft", "energy_above_hull_meV_per_atom": 69, "magnetic_order": "ferromagnetic", "kind_of_order_is_decided_in_this_method": false}, "notes_on_the_results": {"notes": ["None of the figures below is given as a value, since it is an oxide or a halide that comes out as a metal, which is often false and then spoils the anisotropy.", "Spin–orbit coupling is added to the collinear state by second variation. In r²SCAN the spin moments within atomic spheres are Ag 0.33, F1 0.08, F2 0.04 μB. The net spin moment gives μ₀M = 0.08 T.", "The easiest direction comes out as c. Spins along a cost 0.45 meV per magnetic atom more, and along b, the hardest, 0.71. The barrier between the first two is K = 1.00 MJ/m³, to within about 0.01 from the k-points and their smearing.", "Orbital moments within atomic spheres, in second variation, with the spins along c and then along a, and positive where parallel to the atom's spin: Ag 0.047 and 0.091; F1 0.000 and −0.005 μB.", "The remaining notes are on the crystal's structure and ground state.", "The magnetic order is undecided, since the lowest states are too close to rank with confidence."]}, "run_times": {"this_property": ["r²SCAN single point with force-theorem magnetic anisotropy, 2 runs (18 atoms, 128 k-points, spin-polarised): 54 s and 5.8 min (1,024-point k-mesh for the non-self-consistent bands) on 16 vCPUs (AMD EPYC).", "pymatgen, Ewald sums of magnetic dipoles: 1 s on 4 vCPUs (AMD EPYC).", "Together these used 1.8 vCPU-hours."]}}